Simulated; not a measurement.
{"formula": "YNiGaGe2", "space_group": "Cmmm", "property": "plasma frequency and Fermi velocity", "method": {"name": "r²SCAN", "program": "The DFT code and BoltzTraP2 26.3.1", "known_error": "In our tests on 28 metals, its plasma frequencies missed the measured ones by 13% in the median and were mostly too high, most of all in the magnets Fe and FeSn, at 1.7 and 2.6 times the measured."}, "notes": ["BoltzTraP2 interpolated the bands from 1341 irreducible k-points. The sums over the Fermi surface are at 300 K, without spin–orbit coupling. The plasma frequency is Drude's, unscreened. All electrons are taken to have one mean free path λ, which isn't calculated. Correlations that make electrons heavier are left out."], "values": {"plasma_frequency_eV": 4.39, "rms_fermi_velocity_1e5_m_per_s": 5.72, "resistivity_times_mean_free_path_1e-16_ohm_m2": 16.0, "lowest_plasma_frequency_eV": 2.79, "highest_plasma_frequency_eV": 5.02, "resistivity_times_mean_free_path_along_best_axis_1e-16_ohm_m2": 12.3, "resistivity_times_mean_free_path_along_worst_axis_1e-16_ohm_m2": 34.1}, "structure": {"cell": {"a": 4.083, "b": 21.88, "c": 4.025}, "sites": [["Y", "4i", 0, 0.1684, 0], ["Ni", "4j", 0, 0.3876, 0.5], ["Ga", "4j", 0, 0.0559, 0.5], ["Ge", "4i", 0, 0.4428, 0], ["Ge", "4j", 0, 0.284, 0.5]], "relaxed_in": "r²SCAN", "starting_structure": "a calculated one, made by putting other elements into a structure from the Materials Project or the Crystallography Open Database and relaxing it with the learned potential PET-OMat"}, "ground_state": {"method": "r²SCAN", "program": "dft", "energy_above_hull_meV_per_atom": 20, "magnetic_order": "none"}, "notes_on_the_results": {"notes": ["The plasma frequency is 5.02 eV along a, 4.98 along c and 2.79 along b, with a root mean square of 4.39. On their own k-mesh, these sums have 0.40 states per eV and atom at the Fermi level.", "The resistivity times λ is 12.3 × 10⁻¹⁶ Ω m² along a, 12.9 along c and 34.1 along b, with a harmonic mean of 16.0."]}, "run_times": {"this_property": ["r²SCAN single point with band energies, 7 runs (10 atoms, 240 k-points): from 9 s (bands at 96 k-points) to 35 s (bands at 1,341 k-points) on 16 vCPUs (AMD EPYC), summing to 2.3 min.", "BoltzTraP2, band interpolation and Boltzmann transport, 4 runs (10 atoms, 6 bands): from 6 s (96 irreducible k-points) to 14 s (1,341 irreducible k-points) on 4 vCPUs (AMD EPYC), summing to 33 s.", "Together these used 38 vCPU-minutes."]}}